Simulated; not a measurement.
{"formula": "NaUO3", "space_group": "Pnma", "property": "orbital make-up of the electronic states", "method": {"name": "r²SCAN+U (U = 1 eV on uranium), with Löwdin's projections of the states", "program": "dft", "known_error": "We haven't tested it with a U on an f shell, and without a U another choice of orbitals often changes a share by 10 to 60% of itself, and typically moves a centre by 0.1 eV, or by 0.3 for an early metal's d and 0.7 for a metal's p."}, "notes": ["The DFT code projects the states on free atoms' orbitals, made orthogonal by Löwdin's method, and our own script averages over energy, so counts and shares are approximate.", "A shell's centre is the mean energy of the middle 80% of its filled states, over all its element's atoms, and its marks are the means around their 10% and 90% points. Its count includes its share of the bonds, so a formally empty shell has one too.", "What a shell has below the lowest energy that is counted, as in the 2s bands of N, O and F, is left out, so its count can be short.", "Energies are from the valence-band top, and states are counted down to −12 eV. A shell may have gaps between its marks, so its centre is a mean and needn't be a level. Weight in a distant band can pull a mark far out, and the centre too.", "The U lowers the filled states of the shell that it acts on and raises the empty ones, so these figures depend on its size.", "In reality the 5f states of U are much changed by spin–orbit coupling and by correlation, which are left out, so their figures are only a rough guide.", "The shares of the highest filled and the lowest empty state are means over any states that are degenerate with them. Those within 0.3 eV can differ, since a flatter band nearby can outweigh that state.", "The rest of the states lies in shells that aren't named, such as most elements' outer s, or in no orbital, as between the atoms. Most metals' empty p shells aren't projected on, so their neighbours' counts and shares take in part of that weight.", "The d shell of U is wide enough to take in part of the neighbours' states, so its weight in the filled states can be too high.", "The remaining notes are on the crystal's structure and ground state.", "The ground state's moments on uranium are the spins alone, without the orbital moments that spin–orbit coupling brings. The real moments on uranium, and their order, may be quite different, or they may vanish.", "In our tests on UO₂, CeO₂ and CeF₃, the gap in r²SCAN+U was about 1 to 3 eV too narrow (against the measured gaps in Chen and Kaltsoyannis, J. Phys. Chem. C 126, 11426, 2022; Lukens et al., Chemical Science, 2023; and Itoh et al., Journal of Luminescence, 2009).", "With spin–orbit coupling a gap in r²SCAN+U is usually too narrow, so it needn't be nearer the real one than the gap without.", "r²SCAN+U can choose the wrong magnetic order, or give one to a crystal that really has none."], "caution": "The crystal's structure or ground state is in some doubt; see the notes after the results.", "structure": {"cell": {"a": 5.914, "b": 8.281, "c": 5.765}, "sites": [["Na", "4c", 0.0353, 0.25, 0.4933], ["U", "4a", 0, 0, 0], ["O", "4c", 0.4641, 0.25, 0.5998], ["O", "8d", 0.1986, 0.5522, 0.6958]], "relaxed_in": "r²SCAN+U (U = 1 eV on uranium)", "starting_structure": "a measured one from the Crystallography Open Database"}, "values": {"filled_shells": {"U 6d": {"electrons_per_atom": 1.6, "centre_eV": -3.88, "lower_mark_eV": -4.7, "upper_mark_eV": -2.5}, "U 5f": {"electrons_per_atom": 2.5, "centre_eV": -1.52, "lower_mark_eV": -3.4, "upper_mark_eV": 0.0}, "O 2p": {"electrons_per_atom": 4.7, "centre_eV": -2.83, "lower_mark_eV": -4.4, "upper_mark_eV": -1.5}}, "shares_within_0.3_eV_of_the_valence_band_top_percent": {"U 5f": 99}, "shares_within_0.3_eV_of_the_conduction_band_bottom_percent": {"U 5f": 92, "O 2p": 3, "U 6d": 1, "the rest": 3}, "shares_of_the_highest_filled_state_percent": {"U 5f": 99}, "shares_of_the_lowest_empty_state_percent": {"U 5f": 93, "O 2p": 2, "the rest": 5}}, "ground_state": {"method": "r²SCAN+U", "program": "dft", "energy_above_hull_meV_per_atom": 0, "magnetic_order": "antiferromagnetic"}, "notes_on_the_results": {"notes": ["The remaining notes are on the crystal's structure and ground state.", "The electrons with a U may settle in several states, and this is the lowest that a search found in this cell."]}, "run_times": {"this_property": ["r²SCAN+U single point with density of states (20 atoms, 75 k-points, 700-point k-mesh for the density of states, spin-polarised): 89 s on 16 vCPUs (AMD EPYC)."]}}